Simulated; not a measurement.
{"formula": "SrZnS2", "space_group": "Pnma", "property": "effective masses", "method": {"name": "r²SCAN without spin–orbit coupling or phonons, as the bare bands' conductivity masses, averaged over each edge's carriers at 300 K", "program": "The DFT code and BoltzTraP2 26.3.1", "known_error": "In our tests against HSE06 with spin–orbit coupling, r²SCAN's mean masses were 8% off for the electrons of 12 semiconductors and 13% off for the holes of nine, which were mostly too light."}, "notes": ["A carrier's mass is the harmonic mean over directions.", "The distance to the next band is the least at one k-point, among the states within 0.1 eV of the edge.", "The remaining notes are on the crystal's structure and ground state.", "The gap in r²SCAN is typically 20 to 30% too narrow, by our tests."], "structure": {"cell": {"a": 6.774, "b": 3.914, "c": 14.309}, "sites": [["Sr", "4c", 0.0612, 0.25, 0.161], ["Zn", "4c", 0.3823, 0.25, 0.9362], ["S", "4c", 0.2259, 0.25, 0.5247], ["S", "4c", 0.2493, 0.25, 0.7932]], "relaxed_in": "r²SCAN", "starting_structure": "a calculated one from the Alexandria database"}, "values": {"electron_mass_mₑ": 0.55, "electron_masses_by_direction_mₑ": {"along b": 0.24, "along c": 1.1, "along a": 3.1}, "electron_density_of_states_mass_mₑ": 0.91, "effective_density_of_conduction_states_at_300_K_per_cm3": 2.2e+19, "conduction_bottom_at": "Γ", "distance_to_the_next_conduction_band_eV": 0.13, "hole_mass_mₑ": 2.6, "hole_masses_by_direction_mₑ": {"along a": 1.1, "along c": 6.6, "along b": 12}, "hole_density_of_states_mass_mₑ": 5.1, "effective_density_of_valence_states_at_300_K_per_cm3": 2.9e+20, "valence_top_at": "Γ", "distance_to_the_next_valence_band_eV": 0.0}, "ground_state": {"method": "r²SCAN", "program": "dft", "energy_above_hull_meV_per_atom": 82, "magnetic_order": "none"}, "run_times": {"this_property": ["r²SCAN single point with band energies, 6 runs (16 atoms, 24 k-points): from 8 s (bands at 40 k-points) to 37 s (bands at 320 k-points) on 16 vCPUs (AMD EPYC), summing to 2.4 min.", "BoltzTraP2, band interpolation and Boltzmann transport (16 atoms, 10 bands, 682 irreducible k-points): 26 s on 4 vCPUs (Intel Xeon).", "Together these used 40 vCPU-minutes."]}}